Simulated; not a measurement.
{"formula": "PtSi3P2", "space_group": "P1", "property": "surface energy and band edges", "of": {"face": "(1 1 -1)", "terminations": ["0.5 Si (out of 2 Si), with 2 P at 1.73 Å beneath it as cut", "1.5 Si (out of 2 Si), with 3 Si at 0.24 Å beneath it as cut"]}, "method": {"name": "r²SCAN on a slab", "program": "dft"}, "notes": ["The cut shares one plane's atoms unevenly between the two sides, and a face that ends in a whole plane can have very different values.", "The cut breaks 4.2 Si–P (2.27 to 2.33 Å), 2.8 Pt–P (2.45 to 2.46 Å), 2.1 Pt–Si (2.37 to 2.39 Å) and 2.1 Si–Si (2.35 to 2.36 Å) bonds per nm², for the two new faces together.", "The slab's two sides differ, so its energy and stress are their means, and any pair of numbers is in the order of the terminations.", "The slab is bare and stoichiometric. A learned potential (PET-OMat) chose its cut.", "The values leave out spin–orbit coupling."], "caution": "Some of these results are doubtful; see the notes after them.", "values": {"mean_surface_energy_J_per_m2": null, "ionisation_energy_eV": null, "electron_affinity_eV": null}, "structure": {"cell": {"a": 4.868, "b": 5.502, "c": 8.104, "alpha": 91.51, "beta": 93.48, "gamma": 108.03}, "sites": [["Pt", "1a", 0, 0, 0], ["Pt", "1a", 0.1471, 0.283, 0.442], ["Si", "1a", 0.2045, 0.7375, 0.8379], ["Si", "1a", 0.3245, 0.0389, 0.2457], ["Si", "1a", 0.5012, 0.3092, 0.6743], ["Si", "1a", 0.7083, 0.6155, 0.1107], ["Si", "1a", 0.8134, 0.2471, 0.1961], ["Si", "1a", 0.8156, 0.8932, 0.5152], ["P", "1a", 0.339, 0.403, 0.9203], ["P", "1a", 0.4431, 0.682, 0.3273], ["P", "1a", 0.6423, 0.9778, 0.7593], ["P", "1a", 0.9427, 0.5554, 0.6046]], "relaxed_in": "r²SCAN", "starting_structure": "a calculated one from the Materials Project", "slab": {"atoms": 144, "thickness_A": 17.4, "surface_cell": {"a": 9.2, "b": 15.61, "gamma": 99.2}}}, "ground_state": {"method": "r²SCAN", "program": "dft", "energy_above_hull_meV_per_atom": 0, "magnetic_order": "none"}, "notes_on_the_results": {"notes": ["As cut, the slab has an electric field inside, from a polar cut or from charge that passes between its sides, and it wasn't relaxed. Another termination of this face needn't have one. Such a field tilts a slab's levels, and makes its energy depend on its thickness. So its figures are unreliable, and none is given as a value.", "The remaining notes are on the crystal's structure and ground state.", "At its size, the gap in r²SCAN is typically 20 to 40% too narrow, by our tests, and can be under half the real one."], "on_the_method": {"known_error": "None applies, since it gives no value."}}, "run_times": {"this_property": ["The learned potential PET-OMat, first guess at the structure, which DFT may not use (12 atoms): 11 s on 4 vCPUs (AMD EPYC).", "The learned potential PET-OMat, screening and relaxations of candidate slabs, 5 runs (at most 128 atoms): from 70 s (1 face) to 6.8 min (18 faces) on 16 vCPUs (AMD EPYC), summing to 15 min.", "r²SCAN single point, 43 runs: from 13 s (12 atoms, 180 k-points) to 7.0 min (144 atoms, 24 k-points, cell with vacuum) on 16 vCPUs, summing to 1.8 h.", "r²SCAN relaxation in a fixed cell, 15 runs (cell with vacuum): from 44 s (48 atoms, 8 k-points, 6 steps) to 12 min (108 atoms, 16 k-points, 14 steps) on 16 vCPUs (AMD EPYC), summing to 48 min.", "r²SCAN single point with band energies (72 atoms, 50 k-points, bands at 22 k-points, cell with vacuum): 3.8 min on 16 vCPUs (AMD EPYC).", "r²SCAN single point with band energies, 2 runs (12 atoms, bands at 1 k-point): 21 s (80 k-points) and 24 s (96 k-points) on 4 vCPUs (AMD EPYC).", "HSE06 single point with band energies (12 atoms, 80 k-points, bands at 7 k-points): 50 s on 16 vCPUs (Intel Xeon).", "HSE06 single point, 5 runs (cell with vacuum): from 28 min (48 atoms, 8 k-points) to 53 min (72 atoms, 5 k-points) on 16 vCPUs (AMD EPYC), summing to 3.4 h.", "Together these used 101 vCPU-hours.", "These runs were for 8 cuts of its faces together."]}}